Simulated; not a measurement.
{"formula": "Al8SbAs7", "space_group": "F-43m", "property": "point defect", "of": {"defect": "Al vacancy", "site": ["Al", "16e", 0.13, 0.13, 0.13]}, "method": {"name": "HSE06 supercell at one k-point, with the atoms relaxed from where r²SCAN left them after a search in PBEsol, and corrected for its size, with r²SCAN's changes of energy in a larger supercell of 128 atoms", "program": "VASP 6.6.1, with our DFT code for the band gap and the permittivities, and pydefect 0.10.1 for the correction", "known_error": "This sort of defect wasn't checked systematically, but donors' levels deeper than 0.1 eV were 0.3 eV from measured ones on average, and anion vacancies' 0.5 eV; those tests had no larger supercell and no relaxation in the hybrid."}, "notes": ["The remaining notes are on the crystal's structure and ground state.", "The gap in r²SCAN is typically 20 to 30% too narrow, by our tests.", "With spin–orbit coupling a gap in r²SCAN is usually too narrow, so it needn't be nearer the real one than the gap without."], "caution": "Some of these results are doubtful; see the notes after them.", "values": {"host_band_gap_eV": 1.69, "stable_charges": [3, 1, -1, -2, -3], "further_charges_may_be_stable": true, "transition_levels": [{"charges": "+3/+1", "above_valence_band_eV": 0.38, "below_conduction_band_eV": 1.31}, {"charges": "+1/-1", "above_valence_band_eV": 0.86, "below_conduction_band_eV": 0.83}, {"charges": "-1/-2", "above_valence_band_eV": 1.01, "below_conduction_band_eV": 0.69}, {"charges": "-2/-3", "above_valence_band_eV": 1.63, "below_conduction_band_eV": 0.06}], "capture_of_a_carrier": {"charge_before": -2, "captures": "hole", "zero_phonon_line_eV": 1.01, "relaxation_energy_eV": 0.19, "mean_phonon_energy_meV": 29, "huang_rhys_factor": 6.3, "classical_barrier_to_nonradiative_capture_eV": 0.91, "emission_peak_if_radiative_eV": 0.82, "emission_width_at_300_K_eV": 0.24}}, "structure": {"cell": {"a": 11.485}, "sites": [["Al", "16e", 0.13, 0.13, 0.13], ["Al", "16e", 0.6246, 0.6246, 0.6246], ["Sb", "4a", 0, 0, 0], ["As", "4b", 0.5, 0.5, 0.5], ["As", "24g", 0.5004, 0.25, 0.25]], "relaxed_in": "r²SCAN", "starting_structure": "an ordered model of a disordered alloy, made by putting other elements into a structure from the Materials Project or the Crystallography Open Database and relaxing it with the learned potential PET-OMat"}, "ground_state": {"method": "r²SCAN", "program": "our DFT code", "energy_above_hull_meV_per_atom": 20, "magnetic_order": "none"}, "notes_on_the_results": {"notes": ["Charges from +3 to −3 were calculated, in a supercell of 64 atoms whose images lie 11.5 Å apart. There, at one mean-value k-point, away from Γ, VASP relaxed 80 defect structures with PBEsol, and then, with r²SCAN, the best at each charge that the defect held. A relaxation stops, often at its first step in the second functional, once it is predicted to gain under 4 meV more in the first or 8 meV in the second, and that gain is counted. One that runs out of steps may have up to 50 meV left. The size correction (after Kumagai and Oba) uses a static permittivity of 10.5. Each of two sites of Al had its own search through the charges. The numbers here are for the site Al1, on which the defect costs least in r²SCAN, to within 0.1 eV, in mid-gap.", "VASP then relaxed the perfect cell and seven of the defect's structures in HSE06, on the same lattice. The perfect cell's atoms moved by up to 0.01 Å, which gained 0.01 eV, and the defect's structures were given the same moves beforehand. The valence-band top is the perfect cell's highest level, moved by r²SCAN's step from its k-point to the true top. The gap of 1.69 eV is HSE06's by our DFT code on r²SCAN's structure, plus the 0.04 eV by which relaxing widened it at the cell's k-point. These values leave out spin–orbit coupling, which narrows the ground state's gap by 0.12 eV.", "With r²SCAN, VASP also relaxed the states that are stable or nearly so in a larger supercell, of 128 atoms whose images lie 16.2 Å apart, and corrected them likewise. That changed their energies by +0.20 eV at +3, +0.02 eV at +2, −0.17 eV at +1, +0.17 eV at 0, +0.17 eV at −1, +0.07 eV at −2 and −0.01 eV at −3. HSE06 wasn't run in that cell, and its energies at those charges are given the same changes. A still larger cell might move a level by up to as much again, either way.", "As the Fermi level rises through the gap, the defect's charge goes from +3 to +1, then −1, then −2, then −3. (+3/+1) lies 0.38 eV above the valence-band top and 1.31 eV below the conduction-band bottom. It takes more than one electron at once, but there the charge +2 lies 0.07 eV higher, so near that a negative U isn't shown. (+1/−1) lies 0.86 eV above the valence-band top and 0.83 eV below the conduction-band bottom. It takes more than one electron at once (negative U), and there the charge 0 lies 0.20 eV higher. (−1/−2) lies 1.01 eV above the valence-band top and 0.69 eV below the conduction-band bottom. (−2/−3) lies 1.63 eV above the valence-band top and 0.06 eV below the conduction-band bottom.", "Counting from the valence-band top, the study from r²SCAN's energies, in HSE06's gap of 1.65 eV on r²SCAN's structure, has (+3/+1) at 0.33 eV; (+1/−1) at 0.75 eV; (−1/−2) at 1.04 eV.", "At a charge of −3, its 3 nearest As (at first 2.46 Å away) move about 0.2 Å inwards, and its nearest Sb (at first 2.58 Å away) moves about 0.45 Å inwards. At a charge of −2, with one unpaired electron and 48% of the atoms' spin on one Sb, its 3 nearest As (at first 2.46 Å away) move about 0.2 Å inwards, and its nearest Sb (at first 2.58 Å away) moves about 0.35 Å inwards. At a charge of −1, its 3 nearest As (at first 2.46 Å away) move about 0.2 Å inwards, and its nearest Sb (at first 2.58 Å away) moves about 0.6 Å inwards. At a charge of +1, one Sb atom nearby moves 2.2 Å, into the empty site, and then has 3 As at 2.65 Å. At a charge of +3, one Sb atom nearby moves 2.1 Å, into the empty site, and then has 3 As at 2.65 Å.", "The defect's own relaxation in HSE06 gained 0.01 eV at +3, 0.01 eV at +2, 0.01 eV at +1, 0.02 eV at 0, 0.01 eV at −1, 0.01 eV at −2 and 0.00 eV at −3.", "At a charge of −2 the defect can capture a hole from the valence-band top, which frees 1.01 eV. The atoms then move, by 3.0 amu^½ Å in mass-weighted distance, and give 0.19 eV to phonons, so the emission peaks at 0.82 eV. Of that relaxation, 0.04 eV is the correction for the cell's size, mostly for the ions' polarisation beyond it. The motion and its forces are only those within the cell. By the forces that set off that motion, the phonons' mean energy is 29 meV, and so the Huang–Rhys factor is 6.3. That makes the band 0.17 eV wide at half its height in the cold, and 0.24 eV at 300 K. The two states' parabolas cross 0.91 eV up, which is the classical barrier to capture without light. Any error in HSE06's gap passes into these energies. Stiff modes rule the phonons' mean energy, so the Huang–Rhys factor is a lower bound. In our one test, HSE06 put the emission of C in GaN 0.6 eV too low.", "At a charge of −1 or above, the vacancy's holes can bond the anions around it in many ways. So further starting structures brought those anions together, or moved one towards the empty site. The most promising new structures, if any, were also relaxed in r²SCAN, and count where it finds them clearly lower. A still lower one isn't ruled out. That near the conduction-band bottom, and at so high a charge, (−2/−3) may not lie in the gap at all, given the error of the correction for the cell's size.", "The levels on the other site are only for information, and are from r²SCAN's energies in the first supercell, counted from HSE06's valence-band top. On Al2 it costs 0.75 eV more in mid-gap, and has (+1/−2) unsettled at 0.60 eV; (−2/−3) at 1.28 eV. Another site is within 0.1 eV of the cheapest somewhere in the gap, and its donor, acceptor and deepest levels may differ from the reported site's by over 0.25 eV, so the real crystal may have both sites' levels. So a lower state on another site may have been missed.", "At a charge of +1 and +3 it has in effect become Sb on Al's site beside a vacancy of Sb. No barrier to that change was calculated, so a plain vacancy may persist, with other levels. Only the nearest neighbours are listed, so longer bonds may be left out. An element's sites are numbered in the order in which the structure lists them.", "In r²SCAN another spin lay about as low at a charge of −1. The hybrid wasn't run with that spin, so such a charge may be more stable than it seems here."]}, "run_times": {"this_property": ["Our DFT code, r²SCAN single point (16 atoms, 3×3×3 k-mesh): 7 s on 4 vCPUs (AMD EPYC).", "Our DFT code, HSE06 single point (16 atoms, 4×4×4 k-mesh): 30 s on 16 vCPUs (AMD EPYC).", "Our DFT code, r²SCAN single point with band energies (16 atoms, 4×4×4 k-mesh, bands at 4 k-points): 11 s on 4 vCPUs (AMD EPYC).", "Our DFT code, r²SCAN DFPT Γ-point phonons, permittivity and Born charges with their ground state (16 atoms, 4×4×4 k-mesh, further k-points of its own for the field's response): 36 s on 16 vCPUs (AMD EPYC).", "pydefect, finite-size charge corrections, 106 runs: 2 to 7 s each on 4 vCPUs, summing to 4.1 min.", "Its runs, timed or not, include those on the perfect crystal, and the semilocal search for the defect's structures."]}}